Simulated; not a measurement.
{"formula": "Ca6CoN5", "space_group": "P6_3/mcm", "property": "Raman spectrum", "method": {"name": "harmonic modes at Γ, from force constants by displacements in r²SCAN", "program": "The DFT code, with our own scripts for the modes and their symmetries", "known_error": "In our tests on 11 magnets with a gap, ten of them with a U, half of 62 measured Raman lines were met within 1.2%, and nine in ten within 3.8%."}, "notes": ["Only a few kinds of bond are examined in naming a mode's motion, so it may also stretch others.", "The magnetic order has less symmetry than the atoms, and the modes are averaged over its domains, so any splitting that it causes is left out.", "Scattering by magnons is left out.", "The remaining notes are on the crystal's structure and ground state.", "r²SCAN can choose the wrong magnetic order, or give one to a crystal that really has none."], "caution": "The crystal's structure or ground state is in some doubt; see the notes after the results.", "values": {"lines_allowed_by_symmetry": 15, "strongest_line_cm-1": null, "strongest_line_percent_of_area": null, "strongest_line_efficiency_1e-9_per_cm_per_sr": null, "total_efficiency_1e-9_per_cm_per_sr": null, "lines": [{"frequency_cm-1": 94, "symmetry": "E2g", "kinetic_energy_and_motion": "Ca 53%, Co 29%, N 18%"}, {"frequency_cm-1": 118, "symmetry": "E1g", "kinetic_energy_and_motion": "Ca 89%"}, {"frequency_cm-1": 184, "symmetry": "E1g", "kinetic_energy_and_motion": "Ca 95%"}, {"frequency_cm-1": 188, "symmetry": "E2g", "kinetic_energy_and_motion": "Ca 68%, Co 22%"}, {"frequency_cm-1": 192, "symmetry": "A1g", "kinetic_energy_and_motion": "Ca 100%"}, {"frequency_cm-1": 237, "symmetry": "E1g", "kinetic_energy_and_motion": "Ca 65%, N 35%"}, {"frequency_cm-1": 238, "symmetry": "E2g", "kinetic_energy_and_motion": "Ca 85%"}, {"frequency_cm-1": 270, "symmetry": "E2g", "kinetic_energy_and_motion": "Ca 62%, N 37%"}, {"frequency_cm-1": 271, "symmetry": "E1g", "kinetic_energy_and_motion": "Ca 51%, N 49%"}, {"frequency_cm-1": 320, "symmetry": "E2g", "kinetic_energy_and_motion": "N 53%, Ca 29%, Co 18%; bends CoN₃ groups"}, {"frequency_cm-1": 339, "symmetry": "A1g", "kinetic_energy_and_motion": "Ca 100%"}, {"frequency_cm-1": 431, "symmetry": "E1g", "kinetic_energy_and_motion": "N 100%"}, {"frequency_cm-1": 436, "symmetry": "E2g", "kinetic_energy_and_motion": "N 94%"}, {"frequency_cm-1": 658, "symmetry": "E2g", "kinetic_energy_and_motion": "N 80%, Co 20%; stretches Co–N antisymmetrically"}, {"frequency_cm-1": 701, "symmetry": "A1g", "kinetic_energy_and_motion": "N 100%; stretches Co–N symmetrically"}], "optical_modes_by_where_symmetry_allows_them": {"Raman": "3A1g + 5E1g + 7E2g", "infrared": "4A2u + 6E1u", "neither Raman nor infrared": "A1u + 3A2g + 2B1g + 4B1u + 4B2g + 2B2u + 5E2u"}}, "structure": {"cell": {"a": 6.234, "c": 12.082}, "sites": [["Ca", "12k", 0.4003, 0, 0.1221], ["Co", "2a", 0, 0, 0.25], ["N", "4d", "1/3", "2/3", 0], ["N", "6g", 0.7085, 0, 0.25]], "relaxed_in": "r²SCAN", "starting_structure": "a guess, made by putting other elements into another crystal's structure, and relaxing or resizing it with learned potentials"}, "ground_state": {"method": "r²SCAN", "program": "dft", "energy_above_hull_meV_per_atom": 0, "magnetic_order": "antiferromagnetic"}, "notes_on_the_results": {"notes": ["The lines' areas aren't calculated. The DFT code gives a magnet's only in a GGA, and in PBEsol without a U this one has no gap, or almost none.", "A separate calculation of its harmonic spectrum, by frozen waves, found no imaginary mode at its own wavevectors.", "The remaining notes are on the crystal's structure and ground state.", "Without a U, the gap in r²SCAN of a compound with moments on an open d shell can be several times too narrow."]}, "run_times": {"this_property": ["r²SCAN finite-difference Γ-point phonons with their ground state (48 atoms, 45 k-points, spin-polarised): 27 min on 16 vCPUs (Intel Xeon).", "PBEsol single point (48 atoms, 12 k-points, spin-polarised): 32 s on 4 vCPUs (Intel Xeon).", "Together these used 7.1 vCPU-hours."]}}